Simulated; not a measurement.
{"formula": "CsRu2As2", "space_group": "I4/mmm", "property": "relaxed structure and formation energy", "method": {"name": "r²SCAN", "program": "dft", "known_error": "On compounds other than oxides and halides in our tests, it missed measured formation enthalpies by 0.06 eV per atom and volumes by 1.6% on average. Its competing phases and elements may have used any of our builds. Put on one zero, their energies agreed within 0.13 meV per atom in nine of ten, but about one magnetic run in fifty ended in another state."}, "notes": ["A learned potential took the relaxation's first steps, and DFT finished it. No distortion of lower symmetry was looked for, except any that an order of spins or orbitals brings, so the crystal may be unstable against one.", "The hull is built from a list of measured and predicted phases of these elements, in the same method. Most of those were relaxed by a learned potential and then loosely by DFT, which in a few left the potential's cell as it was.", "In our tests the cohesive energies of 22 transition metals missed by 0.4 eV per atom on average, and a compound carries its elements' errors in proportion.", "The states at the Fermi level are averaged over about 0.1 eV.", "The formation energy is relative to bcc Cs, hcp Ru and black As (not its usual form).", "Our list of phases has no other structure of this formula, so none was compared."], "structure": {"cell": {"a": 4.062, "c": 14.751}, "sites": [["Cs", "2a", 0, 0, 0], ["Ru", "4d", 0, 0.5, 0.25], ["As", "4e", 0, 0, 0.339]], "relaxed_in": "r²SCAN", "before_relaxation": {"source": "a calculated one from the Materials Project", "space_group": "I4/mmm", "cell": {"a": 4.064, "c": 14.801}, "sites": [["Cs", "2a", 0, 0, 0], ["Ru", "4d", 0, 0.5, 0.25], ["As", "4e", 0, 0, 0.3388]]}}, "values": {"formation_energy_eV_per_atom": -0.493, "energy_above_hull_meV_per_atom": 0, "cohesive_energy_eV_per_atom": 4.3, "band_gap_eV": 0.0, "states_at_fermi_level_per_eV_per_atom": 0.56, "unenhanced_sommerfeld_coefficient_mJ_per_K2_per_mol_of_atoms": 1.32, "density_g_per_cm3": 6.61, "volume_Å3_per_atom": 24.34, "magnetic_order": "none", "dimensions_of_bonding": 3, "is_polar": false, "nearest_neighbours_Å": {"Ru–As": 2.42, "Cs–As": 3.73}, "neighbours": {"Cs": "8 As at 3.73 Å [CsAs₈ cube]", "Ru": "4 As at 2.42 Å and 4 Ru at 2.87 Å [RuAs₄ tetrahedron, angles 107 to 114°]", "As": "4 Ru at 2.42 Å and 4 Cs at 3.73 Å"}, "lowest_mixture_of_other_formulas": [{"formula": "CsRuAs", "space_group": "P4/nmm", "share_of_atoms": 0.6, "formation_energy_eV_per_atom": -0.468, "structure_is_by_analogy": true}, {"formula": "RuAs2", "space_group": "Pnnm", "share_of_atoms": 0.3, "formation_energy_eV_per_atom": -0.451, "structure_is_from": "the Materials Project"}, {"formula": "Ru", "share_of_atoms": 0.1}], "energy_above_that_mixture_meV_per_atom": -77}, "notes_on_the_results": {"notes": ["Through its 4 As, Ru shares edges with 4 Ru, and corners with 4 Ru (Ru–As–Ru 114°). That count leaves out Cs.", "The relaxed crystal is itself among the listed phases, one from the Materials Project, and the Materials Project or the COD lists a sample in its space group.", "No lower state came from starting with parallel or opposed spins."]}, "run_times": {"relaxation_and_ground_state": ["r²SCAN single point, 11 runs: from 6 s (5 atoms, 243 k-points, light settings) to 17 s (10 atoms, 144 k-points, spin-polarised, light settings) on 4 vCPUs (AMD EPYC), summing to 1.9 min.", "r²SCAN single point (10 atoms, 144 k-points, spin-polarised, light settings): 7 s on 16 vCPUs (AMD EPYC).", "r²SCAN relaxation (5 atoms, 400 k-points, 5 steps): 14 s on 4 vCPUs (AMD EPYC).", "r²SCAN single point with band energies (5 atoms, 400 k-points, bands at 172 k-points): 12 s on 4 vCPUs (AMD EPYC).", "Together these used 11 vCPU-minutes."]}}